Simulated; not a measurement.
{"formula": "Na3Ni(CO3)(PO4)", "space_group": "P2_1/m", "property": "refractive index and optical absorption", "method": {"name": "r²SCAN+U by independent particles, moved to HSE06's gap, without excitons, local fields, phonons or spin–orbit coupling", "program": "dft", "known_error": "We have no test on magnets, and in our tests on 54 other crystals with direct gaps over 1.2 eV, it missed the refractive index measured below the gap by 3% on average."}, "notes": ["In a magnet one shift for all transitions is crude, and those within an ion's own shell, which colour many such crystals, are missing.", "The onsets share the error of HSE06's gap. In our tests on 44 magnetic insulators of 3d metals, HSE06 missed the measured gap, mostly an edge of absorption, by 0.7 eV on average, and was usually too wide.", "The remaining notes are on the crystal's structure and ground state.", "In our tests on oxides of divalent Mn or Ni, the gap in r²SCAN with a U was mostly too narrow, by up to 1.8 eV.", "r²SCAN+U can choose the wrong magnetic order, or give one to a crystal that really has none."], "caution": "The crystal's structure or ground state is in some doubt; see the notes after the results.", "values": {"refractive_index_at_long_wavelengths": 1.59, "electronic_permittivity": 2.53, "refractive_index_at_589_nm": 1.61, "refractive_index_at_589_nm_by_polarisation": {"along b": 1.56, "nearly perpendicular to the bc plane": 1.61, "at 4° from c": 1.64}, "birefringence_at_long_wavelengths": 0.077, "birefringence_at_589_nm": 0.08, "abbe_number": 59, "onset_of_direct_absorption_at_1_per_μm_eV": 5.65, "onset_above_band_gap_eV": 0.02, "onset_of_direct_absorption_at_10_per_μm_eV": 5.98, "direct_absorption_at_589_nm_per_μm": 0, "efficiency_of_an_ideal_solar_cell_0.5_μm_thick_by_direct_absorption_percent": 0.0}, "structure": {"cell": {"a": 5.097, "b": 6.578, "c": 8.819, "beta": 90.73}, "sites": [["Na", "2e", 0.232, 0.25, 0.0817], ["Na", "4f", 0.2509, 0.5049, 0.7315], ["Ni", "2e", 0.7803, 0.25, 0.6512], ["C", "2e", 0.7249, 0.25, 0.9368], ["P", "2e", 0.2918, 0.25, 0.4152], ["O", "2e", 0.1485, 0.25, 0.5667], ["O", "2e", 0.5176, 0.25, 0.8514], ["O", "2e", 0.5916, 0.25, 0.4474], ["O", "2e", 0.7088, 0.25, 0.0814], ["O", "2e", 0.9506, 0.25, 0.8719], ["O", "4f", 0.2199, 0.0631, 0.3168]], "relaxed_in": "r²SCAN+U (U = 2.4 eV on Ni)", "starting_structure": "a calculated one from the Materials Project"}, "ground_state": {"method": "r²SCAN+U", "program": "dft", "energy_above_hull_meV_per_atom": 0, "magnetic_order": "antiferromagnetic"}, "notes_on_the_results": {"notes": ["Every transition is moved up by 1.32 eV, which makes the least direct gap 5.64 eV, as in HSE06. That is also its band gap.", "The transition across r²SCAN+U's least direct gap is forbidden or nearly so: its Kane energy 2|p|²/m is under 0.01 eV. The first transition at that point whose mean Kane energy is 1 eV or more lies 2.35 eV higher.", "Some polarisation reaches 1 per μm at 5.64 eV, and at 5.84 eV all of them do, a spread of 0.20 eV. The first polarisation lies at 29° from c and the last at 30° from a, 35° apart.", "Up to 13 eV, the mean ε₂, smoothed, has peaks of 0.93 at 6.4 eV and 2.8 at 9.2 eV.", "The remaining notes are on the crystal's structure and ground state.", "Learned potentials relaxed some other structures of this formula and put them higher, and DFT didn't calculate them, so one may still be lower."]}, "run_times": {"this_property": ["HSE06 single point with band energies (52 atoms, 12 k-points, bands at 4 k-points, spin-polarised): 86 s on 32 vCPUs (AMD EPYC).", "r²SCAN+U single point with independent-particle optics, 2 runs (52 atoms, 72 k-points, spin-polarised): 1.9 min (1 k-point for the optics, 103 empty bands) and 84 min (156 empty bands) on 16 vCPUs (AMD EPYC).", "Together these used 24 vCPU-hours."]}}